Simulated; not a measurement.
{"subject": "Diffusion of one Pb adatom on monolayer 1T-HfS₂", "series": ["Adatoms on monolayer 1T-HfS₂, in which the adatom changes", "Pb adatoms on free-standing monolayers, in which the monolayer changes"], "substrate": "The cell has Hf₁₆S₃₂ and one adatom, in 14.53 × 14.53 Å at 60°, and is 18.4 Å high. The sheet is free-standing, with no atom held, and its unstrained r²SCAN+rVV10 lattice constant is 3.634 Å. The clean slab was relaxed in each semilocal method, also from one random shake, which found nothing lower by over 0.02 eV.", "method": {"r²SCAN+rVV10": "Plane-wave PAW in the DFT code, with a cutoff of 450 eV (the middle of a smooth one), 2 × 2 k-points centred on Γ, Gaussian smearing of 0.01 eV extrapolated to zero, and a dipole correction. Spin is collinear, with a free moment. Each site and saddle is converged to 0.03 eV/Å on DFT's own forces, and each saddle's DFT curvature along its path is negative or nearly zero, unless a doubt says otherwise. Forces had an SCF tolerance of 1e-6 eV an atom, which is looser than the default. Each energy had the default, and the program's search for lower electronic states.", "rev-vdW-DF2": "Converged in the same way at its own lattice constant (-0.1%), with a cutoff of 420 eV. Its points began at r²SCAN+rVV10's, and it had no search of its own for other sites or paths.", "PBEsol": "Converged in the same way at its own lattice constant (-1.0%), with a cutoff of 420 eV. Its points began at r²SCAN+rVV10's, and it had no search of its own for other sites or paths.", "HSE06+D3(BJ)": "Single points on r²SCAN+rVV10's structures, at 420 eV, with the search for lower electronic states. D3 has its published weights, under which its coefficients can jump along a path, so the barriers are HSE06's without it. Only each route's highest saddle was repeated.", "search": "The learned potential PET-MAD-S v1.6.0 and then PET-OMat-S v1.0.0, corrected to this case's 137 r²SCAN+rVV10 points, proposed the structures. From 8 unlike places it found 3 sites and traced 4 paths between sites. Exchange with the surface's atoms isn't covered. Every energy here is DFT's, but which sites a saddle joins, and the stability of each point in other directions, rest on that corrected potential.", "left_out": "The energies have no zero-point or thermal part, and no spin–orbit coupling. The cell is neutral, and the surface has no defects but those named."}, "known_errors": ["Against 87 measured barriers on flat faces, mostly of metals, r²SCAN+rVV10's median error is 26% (0.08 eV), more often too high than too low, which misses our mark of 20%. Between cases that share an adatom or a substrate and differ by over 0.1 eV, it has the right order in 169 of 186 pairs, with a mean error of 47% of the mean difference. The measurements have errors too, and those of different laboratories sometimes differ severalfold. Only 9 of them aren't on metals (Ge(001), Si(001), TiO2(110), graphene), and there the median error is 31% (0.09 eV), or 26% in PBEsol.", "Against 26 measured adsorption energies of metal atoms, nearly all on metals, r²SCAN+rVV10's median error is 26% (0.53 eV; always guessing the measured median gives 15%), and it binds too strongly in 21. That misses our mark of 10%.", "A harder search from other starts, begun on another potential, was made for 10 random cases of this sort. It changed 1 of 8 barriers by over 0.03 eV (+0.03 eV), and 1 more had a value in only one of the searches. Rearranged structures are only met by chance, and it met one over 0.1 eV below the usual search's lowest in none of those cases. In one its lowest site was 0.4 eV (15%) higher.", "In 5 random cases on sheets, a wider cell changed barriers by a mean of 0.01 eV (2% of their mean size) and at most 0.02 eV, and adsorption energies by a mean of 0.03 eV (1% of their mean size) and at most 0.08 eV. In 1 case the larger cell gave no barrier."], "meanings": "An adsorption energy is from the clean slab and the free atom, and is negative where the atom binds. A barrier for hopping is the highest saddle on the lowest route that was found from the adatom's lowest site to a copy of it, less that site's energy. A structure counts as rearranged, and not as a site, if an atom of the slab has left its place, or if the adatom lies over 2 Å below where it would touch the slab from above (by covalent radii).", "doubts": ["Some of these results are doubtful; see the notes after them."], "energies_eV": {"barrier for hopping, in the easiest direction": {"r²SCAN+rVV10": 0.347, "rev-vdW-DF2": 0.355, "PBEsol": 0.405, "HSE06": 0.323}, "adsorption energy": {"r²SCAN+rVV10": -1.89, "rev-vdW-DF2": -2.246, "PBEsol": -2.555, "HSE06+D3(BJ)": -1.884}}, "agreement_between_methods": ["The barrier for hopping spans 0.082 eV among these 4 methods, or 23% of their mean size.", "The adsorption energy spans 0.671 eV among these 4 methods, or 31% of their mean size.", "They agree on the sign of each energy that more than one of them gives."], "rates_per_second": {"about": "At 25, 100, 250 and 400 °C, for crossing one copy of that saddle from the site that its barrier counts from, by transition-state theory with no tunnelling or recrossing. Every method takes r²SCAN+rVV10's prefactors, which treat the adatom alone, on a held slab, as a quantum harmonic oscillator. The prefactors haven't been checked against measurements, and an error of 0.1 eV in a barrier changes a rate 49-fold at 25 °C and 5.6-fold at 400 °C.", "hopping, in the easiest direction": {"prefactor": "2.8e12, 2.8e12, 2.8e12, 2.8e12 (from vibrations of 2.0, 2.0 and 3.2 THz at the site, and 2.1 and 2.2 THz across the saddle)", "r²SCAN+rVV10": "3.8e6, 5.8e7, 1.3e9, 7.0e9", "rev-vdW-DF2": "2.8e6, 4.5e7, 1.1e9, 6.1e9", "PBEsol": "4.0e5, 9.5e6, 3.5e8, 2.6e9", "HSE06": "9.8e6, 1.2e8, 2.2e9, 1.1e10", "fastest_over_slowest": "24, 13, 6.2, 4.1"}}, "routes_in_r²SCAN+rVV10": {"barrier for hopping, in the easiest direction": "Routes of this height span the whole plane. On the corrected potential one of them has 4 moves, of 1.0, 1.2, 1.2 and 1.0 Å, and advances by (3.6, 0.0) Å."}, "sites_and_saddles_in_r²SCAN+rVV10": {"lowest site": {"place": "the site above Hf", "nearest_neighbours_A": "1 S at 2.69, 2 S at 2.70, 1 Hf at 3.44", "height_over_the_clean_slab's_outermost_atom_A": 1.71, "most_displaced_atom_of_the_slab": "Hf, by 0.29 Å", "adatom's_Bader_charge_e": 1.08, "adatom's_Hirshfeld_moment_muB": 0.03, "cell's_moment_muB": 0.5, "atoms_around_the_adatom_A": "Pb 0.00 0.00 0.00; S 0.00 -2.05 -1.75; S -1.78 1.04 -1.75; S 1.78 1.04 -1.75; Hf 0.00 0.01 -3.44; S -3.61 -2.07 -1.69; S 3.61 -2.07 -1.69; S 0.00 4.18 -1.69"}, "saddle of the hop": {"energy_over_the_lowest_site_eV": 0.347, "place": "0.5 Å from the site above a chalcogen of the lower plane", "nearest_neighbours_A": "2 S at 2.68, 1 S at 3.14, 1 Hf at 3.85", "height_over_the_clean_slab's_outermost_atom_A": 1.87, "most_displaced_atom_of_the_slab": "Hf, by 0.19 Å", "adatom's_Bader_charge_e": 0.96, "adatom's_Hirshfeld_moment_muB": 0.35, "cell's_moment_muB": 1.0, "adatom's_rough_share_of_the_motion_along_the_path": 0.84, "atoms_around_the_adatom_A": "Pb 0.00 0.00 0.00; S 1.79 -0.52 -1.92; S -1.79 -0.52 -1.92; S 0.00 2.51 -1.89; Hf 0.00 -1.63 -3.49; S 0.00 -3.61 -1.89"}, "other site 1": {"energy_over_the_lowest_site_eV": 0.16, "place": "the site above a chalcogen of the lower plane", "nearest_neighbours_A": "3 S at 2.68, 3 Hf at 3.90", "height_over_the_clean_slab's_outermost_atom_A": 1.68, "most_displaced_atom_of_the_slab": "Hf, by 0.14 Å", "adatom's_Bader_charge_e": 1.15, "adatom's_Hirshfeld_moment_muB": 0.0, "cell's_moment_muB": 0.5, "atoms_around_the_adatom_A": "Pb 0.00 0.00 0.00; S 1.80 -1.04 -1.69; S 0.00 2.08 -1.69; S -1.80 -1.04 -1.69; Hf -1.87 1.08 -3.25; Hf 0.00 -2.15 -3.25; Hf 1.86 1.08 -3.25"}}, "clean_surface": {"band_edges_on_a_Γ_centred_3x3_mesh_from_the_vacuum_eV": {"r²SCAN+rVV10": [-6.71, -5.08], "HSE06+D3(BJ)": [-7.02, -4.89]}, "the_same_at_the_k_points_of_the_adatom's_runs,_which_can_miss_the_edges": {"r²SCAN+rVV10": [-6.71, -5.08], "HSE06+D3(BJ)": [-7.02, -4.89]}}, "free_atom": {"moment_muB": {"r²SCAN+rVV10": 2.0, "rev-vdW-DF2": 2.0, "PBEsol": 2.0, "HSE06+D3(BJ)": 2.0}, "has_fractional_occupations_in": ["rev-vdW-DF2", "PBEsol"]}, "notes_on_the_results": {"doubts": ["The search in r²SCAN+rVV10 ended with a site or path that DFT hadn't converged and that might change a barrier.", "In r²SCAN+rVV10 the lowest site, saddle of the hop and other site 1 have partly filled or nearly touching levels, so the energy and moment there may depend on the cell and the k-mesh, and no polaron was sought.", "For the lowest site, the program warned in HSE06+D3(BJ) of changed filling.", "For the lowest site and saddle of the hop, the program warned in HSE06+D3(BJ) of excitonic instability.", "For the lowest site and saddle of the hop, the program warned in HSE06+D3(BJ) that the state's uneven filling of the k-points may be an artefact of exact exchange.", "In HSE06+D3(BJ) the lowest site and saddle of the hop have partly filled or nearly touching levels, so the energy and moment there may depend on the cell and the k-mesh, and no polaron was sought."]}, "run_times": ["r²SCAN+rVV10 scan of a sheet's lattice constant in the DFT code (3 atoms): 15 s on 8 vCPUs (AMD EPYC).", "r²SCAN+rVV10 relaxation of a clean slab (48 atoms): 100 s on 16 vCPUs (AMD EPYC).", "search for sites and paths on the learned potential PET-MAD-S v1.6.0 (49 atoms): 41 s on 8 vCPUs (Intel Xeon).", "r²SCAN+rVV10 single points that steer the search in the DFT code, 10 runs (49 atoms): 11 to 33 s each on one H100.", "search for sites and paths on the learned potential PET-OMat-S v1.0.0, corrected to the DFT points so far, 9 runs (49 atoms): 123 to 2,650 s each on 8 vCPUs (AMD EPYC, Intel Xeon).", "r²SCAN+rVV10 points that settle a minimum, and its search for lower states, in the DFT code, 3 runs (49 atoms): 37 to 81 s each on one H100.", "r²SCAN+rVV10 points that settle a saddle, and its search for lower states, in the DFT code, 12 runs (49 atoms): 39 to 203 s each on one H100.", "r²SCAN+rVV10 single point of a clean slab, with the search for lower states, in the DFT code (48 atoms): 96 s on 16 vCPUs (AMD EPYC).", "r²SCAN+rVV10 states of a free atom in the DFT code (1 atoms): 122 s on 8 vCPUs (AMD EPYC).", "r²SCAN+rVV10 single point of a clean slab, for its band edges, in the DFT code (48 atoms): 9 s on one H200.", "r²SCAN+rVV10 single points for the adatom's vibrations in the DFT code, 2 runs (49 atoms): 31 to 34 s each on one H100.", "rev-vdW-DF2 scan of a sheet's lattice constant in the DFT code (3 atoms): 22 s on 8 vCPUs (AMD EPYC).", "rev-vdW-DF2 relaxation of a clean slab, 2 runs (48 atoms): 21 to 74 s each on 16 vCPUs (AMD EPYC).", "rev-vdW-DF2 single point of a clean slab, with the search for lower states, in the DFT code (48 atoms): 48 s on 16 vCPUs (AMD EPYC).", "rev-vdW-DF2 states of a free atom in the DFT code (1 atoms): 44 s on 8 vCPUs (AMD EPYC).", "rev-vdW-DF2 points that settle a minimum, and its search for lower states, in the DFT code, 2 runs (49 atoms): 29 to 32 s each on one H100.", "rev-vdW-DF2 points that settle a saddle, and its search for lower states, in the DFT code (49 atoms): 94 s on one H100.", "PBEsol scan of a sheet's lattice constant in the DFT code (3 atoms): 12 s on 8 vCPUs (AMD EPYC).", "PBEsol relaxation of a clean slab, 2 runs (48 atoms): 11 to 49 s each on 16 vCPUs (AMD EPYC).", "PBEsol single point of a clean slab, with the search for lower states, in the DFT code (48 atoms): 43 s on 16 vCPUs (AMD EPYC).", "PBEsol states of a free atom in the DFT code (1 atoms): 67 s on 8 vCPUs (AMD EPYC).", "PBEsol points that settle a minimum, and its search for lower states, in the DFT code, 2 runs (49 atoms): 24 to 35 s each on one H100.", "PBEsol points that settle a saddle, and its search for lower states, in the DFT code (49 atoms): 117 s on one H100.", "HSE06+D3(BJ) single point of a clean slab, with the search for lower states, in the DFT code (48 atoms): 32 s on one H200.", "HSE06+D3(BJ) states of a free atom in the DFT code (1 atoms): 391 s on 8 vCPUs (Intel Xeon).", "HSE06+D3(BJ) single point of a clean slab, for its band edges, in the DFT code (48 atoms): 13 s on one H200.", "HSE06+D3(BJ) single points, with the search for lower states, in the DFT code (49 atoms): 72 s on one H100."]}